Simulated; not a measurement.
{"formula": "RbTlS3", "space_group": "P2_1", "property": "relaxed structure and formation energy", "method": {"name": "r²SCAN+rVV10", "program": "dft"}, "notes": ["The values with spin–orbit coupling rest on a further run, with no atom moved. All the others leave it out.", "The hull is built from a list of measured and predicted phases of these elements, in the same method. Most of those were relaxed by a learned potential and then loosely by DFT, which in a few left the potential's cell as it was.", "Without spin–orbit coupling, which lowers free atoms of Tl, Pb, Bi and Po, the cohesive energy is too high.", "A label such as S1 counts that element's sites, in the structure's order.", "The formation energy is relative to bcc Rb, hcp Tl and orthorhombic S₈.", "Our list of phases has no other structure of this formula, so none was compared.", "The gap in r²SCAN+rVV10 is typically 20 to 30% too narrow, by our tests."], "structure": {"cell": {"a": 5.172, "b": 7.063, "c": 8.259, "beta": 97.05}, "sites": [["Rb", "2a", 0.2355, 0, 0.3876], ["Tl", "2a", 0.4836, 0.0642, 0.8915], ["S", "2a", 0.0999, 0.8517, 0.7641], ["S", "2a", 0.2022, 0.521, 0.3353], ["S", "2a", 0.315, 0.3982, 0.8562]], "relaxed_in": "r²SCAN+rVV10", "before_relaxation": {"source": "a calculated one from the Alexandria database", "space_group": "P2_1", "cell": {"a": 5.383, "b": 7.348, "c": 8.642, "beta": 99.48}, "sites": [["Rb", "2a", 0.2073, 0, 0.3661], ["Tl", "2a", 0.4751, 0.0726, 0.8837], ["S", "2a", 0.0829, 0.8835, 0.7396], ["S", "2a", 0.2306, 0.538, 0.3366], ["S", "2a", 0.3516, 0.4111, 0.8614]]}}, "values": {"formation_energy_eV_per_atom": -0.583, "energy_above_hull_meV_per_atom": 63, "cohesive_energy_eV_per_atom": 3.07, "band_gap_eV": 1.22, "gap_is_direct": false, "least_direct_gap_eV": 1.32, "density_g_per_cm3": 4.28, "volume_Å3_per_atom": 29.94, "magnetic_order": "none", "formation_energy_with_spin_orbit_eV_per_atom": -0.579, "band_gap_with_spin_orbit_eV": 1.21, "least_direct_gap_with_spin_orbit_eV": 1.31, "dimensions_of_bonding": 3, "is_polar": true, "nearest_neighbours_Å": {"S–S": 2.06, "Tl–S": 2.5, "Rb–S": 3.2}, "neighbours": {"Rb": "8 S at 3.20 to 3.71 Å", "Tl": "4 S at 2.50 to 2.64 Å [TlS₄ tetrahedron, angles 99 to 130°]", "S1": "1 S at 2.06 Å, 1 Tl at 2.60 Å (S–S–Tl 109°) and 2 Rb at 3.20 and 3.43 Å", "S2": "1 S at 2.06 Å, 1 Tl at 2.64 Å (S–S–Tl 107°) and 4 Rb (2 at 3.41, 1 at 3.48 and 1 at 3.71 Å)", "S3": "2 Tl at 2.50 and 2.52 Å (104° apart) and 2 Rb at 3.34 and 3.36 Å"}, "shortest_distances_of_other_pairs_Å": {"Tl–Tl": 3.95}, "lowest_mixture_of_other_formulas": [{"formula": "Rb2S5", "space_group": "P2_12_12_1", "share_of_atoms": 0.467, "formation_energy_eV_per_atom": -0.74, "structure_is_from": "the Materials Project"}, {"formula": "TlS", "space_group": "I4/mcm", "share_of_atoms": 0.267, "formation_energy_eV_per_atom": -0.329, "structure_is_from": "the Materials Project"}, {"formula": "RbTlS2", "space_group": "C2/c", "share_of_atoms": 0.267, "formation_energy_eV_per_atom": -0.799, "structure_is_from": "the Materials Project"}], "energy_above_that_mixture_meV_per_atom": 63}, "notes_on_the_results": {"notes": ["DFT reaches this structure both by itself and after a learned potential has taken the relaxation's first steps. No distortion of lower symmetry was looked for, except any that an order of spins or orbitals brings, so the crystal may be unstable against one.", "Through its 4 S, Tl shares corners with 2 Tl (Tl–S–Tl 104°). That count leaves out Rb.", "The relaxed crystal is itself among the listed phases, one from Alexandria.", "No moments survive from a start with parallel spins.", "The band gap is indirect, from a point near k = (0.5, 0.2, 0) to a point near k = (0.23, 0, 0.01). The least direct gap lies at the zone-boundary point k = (0.5, 0, 0). Here k is in the reciprocal axes of the conventional cell."], "on_the_method": {"known_error": "On compounds with a large volume per atom in our tests, it missed measured formation enthalpies by 0.06 eV per atom and volumes by 1.7% on average. Its competing phases and elements may have used any of our builds. Put on one zero, their energies agreed within 0.13 meV per atom in nine of ten, but about one magnetic run in fifty ended in another state."}}, "run_times": {"relaxation_and_ground_state": ["The learned potential PET-MAD, first guess at the structure, which DFT may not use (10 atoms): 12 s on 4 vCPUs (AMD EPYC).", "r²SCAN+rVV10 single point, 4 runs (10 atoms): from 19 s (24 k-points) to 37 s (36 k-points, spin-polarised) on 4 vCPUs (Intel Xeon), summing to 1.9 min.", "r²SCAN+rVV10 relaxation (10 atoms, 36 k-points, 8 steps): 18 s on 16 vCPUs (Intel Xeon).", "r²SCAN+rVV10 relaxation, 2 runs (10 atoms, 24 k-points): 13 s (2 steps) and 19 s (6 steps) on 4 vCPUs (Intel Xeon).", "r²SCAN+rVV10 single point with band energies (10 atoms, 36 k-points, bands at 95 k-points): 9 s on 16 vCPUs (AMD EPYC).", "r²SCAN+rVV10 single point with band energies, 2 runs (10 atoms, 36 k-points): 14 s (bands at 20 k-points) and 19 s (bands at 34 k-points) on 4 vCPUs (Intel Xeon).", "r²SCAN+rVV10+SOC single point with band energies (10 atoms, 24 k-points, bands at 15 k-points): 15 s on 16 vCPUs (Intel Xeon).", "Together these used 24 vCPU-minutes."]}}